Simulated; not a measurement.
{"formula": "MgTiO3", "space_group": "R-3", "property": "the electronic and static permittivities, Born charges and optical vibrations at Γ", "method": {"name": "the dielectric response, starting from the crystal as relaxed in PBE+D3", "program": "our DFT code", "run_in": "PBE+D3", "as_run": ["Our DFT code calculated the response to a field and the vibrations at Γ by perturbation theory in PBE+D3, for the relaxed crystal."], "by_quantity": ["birefringence: PBE+D3, of the electrons alone, at long wavelengths; in size", "refractive index: PBE+D3, of the electrons alone, at long wavelengths"], "in_general": "Perturbation theory gives the electronic permittivity and, except in most magnets, the Born charges. Where it can't take the ground state's functional, another stands in. Harmonic vibrations give the ions' part. Against measurements, r²SCAN's electronic permittivity was typically 5% off (HSE06's 2%), at worst 31% high or 66% low, and the top frequency 3%. Across 120 crystals, r²SCAN's static permittivity was typically 4% off below 20, and 21% above. Our DFT code gives the electrons' response and force constants. A repeat uses VASP. Our own scripts take slopes where runs give only forces or Berry phases, impose symmetry and sum rules, find the modes, and apply Gonze and Lee's formulas."}, "notes": ["Our DFT code calculated the response to a field and the vibrations at Γ by perturbation theory in PBE+D3, for the relaxed crystal."], "structure": {"cell": {"a": 5.062, "c": 13.88}, "sites": [["Mg", "6c", 0, 0, 0.1451], ["Ti", "6c", 0, 0, 0.3565], ["O", "18f", 0.0176, 0.3713, 0.9198]], "relaxed_in": "PBE+D3", "starting_structure": "a measured one from the Crystallography Open Database"}, "values": {"electronic_permittivity": 4.72, "static_permittivity": 19.0, "refractive_index": 2.171, "birefringence": 0.297, "lowest_optical_vibration_at_Γ_in_cm⁻¹": 222, "highest_vibration_at_Γ_without_the_longitudinal_shift_in_cm⁻¹": 705, "highest_vibration_at_Γ_with_the_longitudinal_shift_in_cm⁻¹": 794}, "notes_on_the_results": {"notes": ["Electronic permittivity ε∞, with the ions held: 5.14 in the plane of a and b and 3.88 along c, with a mean of 4.72. Well below the gap and above the vibrations, the mean gives a refractive index of 2.171, and the birefringence is 0.297, with the lower index for a field along c.", "Born charges in e, as means over directions: Mg +2.43 (principal values +2.29, +2.29 and +2.71), Ti +4.63 (principal values +2.86, +5.52 and +5.52), O −2.35 (principal values −3.63, −2.13 and −1.30).", "Static permittivity, with the ions free and the cell held: 22.4 in the plane of a and b and 12.2 along c, with a mean of 19.0. Of the 14.3 that the ions add to the mean, 4.39 comes from the vibration at 259 cm⁻¹ (kinetic energy 47% O, 34% Ti and 19% Mg), 3.88 from that at 320 cm⁻¹ (56% Mg and 36% O) and 2.04 from that at 300 cm⁻¹ (58% O and 40% Mg). The polar vibrations' mean frequency, weighted by what each adds and taken over inverse squares, is 316 cm⁻¹.", "Optical vibrations at Γ, without the longitudinal shift, run from 222 to 705 cm⁻¹, and number 27. The lowest one's kinetic energy is 76% Ti and 21% Mg, and the highest one's 98% O. With the field that a long polar wave brings, the highest frequency in any direction is 794 cm⁻¹, and that vibration's kinetic energy is 67% O and 27% Ti."]}, "run_times": {"this_calculation": ["Our DFT code, PBE+D3 DFPT Γ-point phonons, permittivity and Born charges with their ground state (10 atoms, 98 k-points, 128-point k-mesh for the field's response in a reduced basis): 45 s on 16 vCPUs (Intel Xeon)."]}}